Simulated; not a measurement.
{"formula": "YPSe2S2", "space_group": "P-1", "property": "refractive index and optical absorption", "method": {"name": "r²SCAN+rVV10 by independent particles, moved to HSE06's gap, without excitons, local fields, phonons or spin–orbit coupling", "program": "dft", "known_error": "In our tests on 54 crystals with direct gaps over 1.2 eV, it missed the refractive index measured below the gap by 3% on average, while Abbe numbers were about a quarter too high, and absorption near the edge was often only half the measured."}, "notes": ["Local fields would lower the index and the absorption most for light polarised perpendicular to its layers. In our tests on four layered semiconductors, that index less the one within the layers was 0.2 to 0.6 too high, so a large birefringence may be half the real one, and a small one many times too small or of the wrong sign.", "The onsets share the error of HSE06's gap. In our tests on 150 semiconductors to which it gave 1 to 4 eV, HSE06 missed the measured gap by 0.3 eV on average, and was up to about 1 eV too narrow in ionic ones.", "The remaining notes are on the crystal's structure and ground state.", "The gap in r²SCAN+rVV10 is typically 20 to 30% too narrow, by our tests."], "caution": "The crystal's structure or ground state is in some doubt; see the notes after the results.", "structure": {"cell": {"a": 6.524, "b": 6.733, "c": 6.853, "alpha": 94, "beta": 87.14, "gamma": 95.16}, "sites": [["Y", "2i", 0.2068, 0.2936, 0.0664], ["P", "2i", 0.3038, 0.7373, 0.7951], ["Se", "2i", 0.1081, -0.0202, 0.7451], ["Se", "2i", 0.3777, 0.736, 0.1093], ["S", "2i", 0.1017, 0.4874, 0.7414], ["S", "2i", 0.4393, 0.2526, 0.3778]], "relaxed_in": "r²SCAN+rVV10", "starting_structure": "a calculated one from the Open Quantum Materials Database"}, "values": {"refractive_index_at_long_wavelengths": 2.43, "electronic_permittivity": 5.92, "refractive_index_at_589_nm": 2.57, "refractive_index_at_589_nm_by_polarisation": {"at 28° from c": 2.46, "at 31° from b": 2.59, "at 13° from a": 2.67}, "birefringence_at_long_wavelengths": 0.165, "birefringence_at_589_nm": 0.204, "abbe_number": null, "onset_of_direct_absorption_at_1_per_μm_eV": 2.97, "onset_above_band_gap_eV": 0.37, "onset_of_direct_absorption_at_10_per_μm_eV": 3.66, "direct_absorption_at_589_nm_per_μm": 0, "efficiency_of_an_ideal_solar_cell_0.5_μm_thick_by_direct_absorption_percent": 5.0}, "ground_state": {"method": "r²SCAN+rVV10", "program": "dft", "energy_above_hull_meV_per_atom": 5, "magnetic_order": "none"}, "notes_on_the_results": {"notes": ["Every transition is moved up by 0.58 eV, which makes the least direct gap 2.72 eV, as in HSE06. The band gap in HSE06 is 2.61 eV, and without phonons nothing is absorbed between the two.", "The transition across r²SCAN+rVV10's least direct gap, at Γ, is forbidden or nearly so: its Kane energy 2|p|²/m is under 0.01 eV. The first transition at that point whose mean Kane energy is 1 eV or more lies 1.28 eV higher.", "Some polarisation reaches 1 per μm at 2.79 eV, and at 3.18 eV all of them do, a spread of 0.39 eV. The first polarisation lies at 50° from b and the last at 48° from c, 74° apart. In between, the strongest absorption falls back to 1.2 per μm, at 2.90 eV.", "Up to 10 eV, the mean ε₂, smoothed by 0.1 eV, has a peak of 8.6 at 5.7 eV.", "The mean index rises by 0.1255 from 656 to 486 nm, for an Abbe number of 12.6, which doesn't count, since the crystal absorbs at or near those wavelengths.", "Sunlight (AM1.5G) offers 4.9 mA/cm² above the band gap of 2.61 eV, of which a film 500 nm thick on a mirror, with no reflection at its front, absorbs 2.4 by direct transitions. With only the radiative loss of a perfect absorber with that gap, a film's efficiency would be 5.0%.", "The remaining notes are on the crystal's structure and ground state.", "The crystal's relaxation moved far from the starting structure."]}, "run_times": {"this_property": ["HSE06 single point with band energies (12 atoms, 36 k-points, bands at 7 k-points): 14 s on 16 vCPUs (AMD EPYC).", "r²SCAN+rVV10 single point with independent-particle optics (12 atoms, 60 k-points, 125 bands, k·p interpolation between the k-points): 34 s on 16 vCPUs (Intel Xeon).", "r²SCAN+rVV10 single point with independent-particle optics (12 atoms, 60 k-points, 1 k-point for the optics, 32 empty bands): 22 s on 16 vCPUs (Intel Xeon).", "Together these used 19 vCPU-minutes."]}}